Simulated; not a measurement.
{"formula": "MoO3", "space_group": "Cmcm", "property": "shifts of the vibrations at Γ with pressure", "method": {"name": "harmonic modes at Γ, from force constants by displacements in r²SCAN+rVV10, in cells with 1% less and more volume, with the shape and atoms relaxed", "program": "The DFT code, with our own scripts for the modes and their slopes", "known_error": "In our tests on 14 insulators without moments, half of 62 measured slopes, all under 10 cm⁻¹ per GPa, were met within 0.4, and nine in ten within 1.1."}, "notes": ["A Grüneisen parameter is −d ln ν/d ln V, and a slope is that times the frequency over the bulk modulus, both at zero pressure and 0 K.", "A line whose frequency is imaginary or zero is given no shift.", "In our tests, two codes' Grüneisen parameters differed by up to 0.15 for lines above 170 cm⁻¹, and mostly by up to 0.4 for those from 90 to 150, and none under 90 was compared. For a line near 90 cm⁻¹ that pressure softens fast, they were −5.9 and −4.4.", "Polar modes are taken at their transverse frequencies.", "A negative frequency is an imaginary one."], "caution": "Some of these results are doubtful; see the notes after them.", "structure": {"cell": {"a": 3.744, "b": 14.083, "c": 3.725}, "sites": [["Mo", "4c", 0, 0.1058, 0.25], ["O", "4c", 0, 0.2239, 0.25], ["O", "4c", 0, 0.5847, 0.25], ["O", "4c", 0, 0.931, 0.25]], "relaxed_in": "r²SCAN+rVV10", "starting_structure": "a calculated one from the Materials Project"}, "values": {"highest_mode_slope_cm-1_per_GPa": null, "highest_mode_gruneisen_parameter": null, "least_gruneisen_parameter_of_modes_from_50_cm-1": null, "modes": [{"frequency_cm-1": -292, "symmetry": "B3u", "allowed_in": "infrared", "gruneisen_parameter": null, "slope_cm-1_per_GPa": null, "kinetic_energy_and_motion": "O 70%, Mo 30%; stretches Mo–O"}, {"frequency_cm-1": -244, "symmetry": "B1g", "allowed_in": "Raman", "gruneisen_parameter": null, "slope_cm-1_per_GPa": null, "kinetic_energy_and_motion": "Mo 55%, O 45%; stretches Mo–O"}, {"frequency_cm-1": -178, "symmetry": "B1u", "allowed_in": "infrared", "gruneisen_parameter": null, "slope_cm-1_per_GPa": null, "kinetic_energy_and_motion": "O 81%, Mo 19%; stretches Mo–O"}, {"frequency_cm-1": -126, "symmetry": "B3g", "allowed_in": "Raman", "gruneisen_parameter": null, "slope_cm-1_per_GPa": null, "kinetic_energy_and_motion": "Mo 54%, O 46%"}, {"frequency_cm-1": 131, "symmetry": "B1g", "allowed_in": "Raman", "gruneisen_parameter": null, "slope_cm-1_per_GPa": null, "kinetic_energy_and_motion": "O 56%, Mo 44%"}, {"frequency_cm-1": 138, "symmetry": "Ag", "allowed_in": "Raman", "gruneisen_parameter": null, "slope_cm-1_per_GPa": null, "kinetic_energy_and_motion": "Mo 72%, O 28%"}, {"frequency_cm-1": 142, "symmetry": "B3g", "allowed_in": "Raman", "gruneisen_parameter": null, "slope_cm-1_per_GPa": null, "kinetic_energy_and_motion": "O 58%, Mo 42%"}, {"frequency_cm-1": 219, "symmetry": "B1u", "allowed_in": "infrared", "gruneisen_parameter": null, "slope_cm-1_per_GPa": null, "kinetic_energy_and_motion": "O 87%"}, {"frequency_cm-1": 268, "symmetry": "B3u", "allowed_in": "infrared", "gruneisen_parameter": null, "slope_cm-1_per_GPa": null, "kinetic_energy_and_motion": "O 97%"}, {"frequency_cm-1": 292, "symmetry": "B3g", "allowed_in": "Raman", "gruneisen_parameter": null, "slope_cm-1_per_GPa": null, "kinetic_energy_and_motion": "O 97%"}, {"frequency_cm-1": 297, "symmetry": "Ag", "allowed_in": "Raman", "gruneisen_parameter": null, "slope_cm-1_per_GPa": null, "kinetic_energy_and_motion": "O 99%"}, {"frequency_cm-1": 319, "symmetry": "B2u", "allowed_in": "infrared", "gruneisen_parameter": null, "slope_cm-1_per_GPa": null, "kinetic_energy_and_motion": "O 99%"}, {"frequency_cm-1": 320, "symmetry": "B1g", "allowed_in": "Raman", "gruneisen_parameter": null, "slope_cm-1_per_GPa": null, "kinetic_energy_and_motion": "O 99%"}, {"frequency_cm-1": 385, "symmetry": "B2u", "allowed_in": "infrared", "gruneisen_parameter": null, "slope_cm-1_per_GPa": null, "kinetic_energy_and_motion": "O 79%, Mo 21%"}, {"frequency_cm-1": 456, "symmetry": "Ag", "allowed_in": "Raman", "gruneisen_parameter": null, "slope_cm-1_per_GPa": null, "kinetic_energy_and_motion": "O 89%"}, {"frequency_cm-1": 513, "symmetry": "B1g", "allowed_in": "Raman", "gruneisen_parameter": null, "slope_cm-1_per_GPa": null, "kinetic_energy_and_motion": "O 100%; stretches Mo–O"}, {"frequency_cm-1": 533, "symmetry": "B1u", "allowed_in": "infrared", "gruneisen_parameter": null, "slope_cm-1_per_GPa": null, "kinetic_energy_and_motion": "O 99%; stretches Mo–O"}, {"frequency_cm-1": 544, "symmetry": "B3u", "allowed_in": "infrared", "gruneisen_parameter": null, "slope_cm-1_per_GPa": null, "kinetic_energy_and_motion": "O 100%; stretches Mo–O"}, {"frequency_cm-1": 607, "symmetry": "B3g", "allowed_in": "Raman", "gruneisen_parameter": null, "slope_cm-1_per_GPa": null, "kinetic_energy_and_motion": "O 100%; stretches Mo–O"}, {"frequency_cm-1": 1011, "symmetry": "B2u", "allowed_in": "infrared", "gruneisen_parameter": null, "slope_cm-1_per_GPa": null, "kinetic_energy_and_motion": "O 88%; stretches Mo–O"}, {"frequency_cm-1": 1059, "symmetry": "Ag", "allowed_in": "Raman", "gruneisen_parameter": null, "slope_cm-1_per_GPa": null, "kinetic_energy_and_motion": "O 85%, Mo 15%; stretches Mo–O"}], "bulk_modulus_GPa": 38, "percent_change_of_axes_for_1_percent_of_volume": {"a": 0.04, "b": 0.96, "c": 0.0}}, "ground_state": {"method": "r²SCAN+rVV10", "program": "dft", "energy_above_hull_meV_per_atom": 47, "magnetic_order": "none"}, "notes_on_the_results": {"notes": ["An imaginary frequency means that in r²SCAN+rVV10 the crystal would distort along that vibration. Moving the atoms along the vibration at 292i cm⁻¹ would lower the space group to Ama2.", "No shift counts as a value, since the structure is unstable as calculated.", "Its harmonic spectrum, by frozen waves, has a mode of 289i cm⁻¹ at Γ, so the crystal may distort at 0 K, and all of this is for the undistorted structure.", "The remaining notes are on the crystal's structure and ground state.", "The crystal lies 47 meV per atom above another structure of this formula, in space group P2_1/c.", "In r²SCAN+rVV10, a gap as narrow as this crystal's is often half the real one, or less."]}, "run_times": {"this_property": ["r²SCAN+rVV10 relaxation in a fixed cell, 6 runs (8 atoms, 384 k-points): from 6 s (1 step) to 11 s (5 steps) on 16 vCPUs (AMD EPYC), summing to 50 s.", "r²SCAN+rVV10 finite-difference Γ-point phonons with their ground state, 3 runs (8 atoms, 280 k-points): 31 to 39 s each on 16 vCPUs (AMD EPYC), summing to 1.7 min.", "Together these used 40 vCPU-minutes."]}}